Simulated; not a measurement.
{"formula": "V4GaSnC2", "space_group": "P-6m2", "property": "Mössbauer parameters", "of": {"nucleus": "119Sn"}, "method": {"name": "r²SCAN", "program": "dft", "known_error": "In our tests its isomer shifts missed 27 measured ones by 0.12 mm/s on average, and its splittings were typically a quarter off, and too large for tin(II)."}, "notes": ["The parameters are for atoms at rest. Velocities are for the γ ray of 23.87 keV. The splitting has the sign of eQVzz, for the excited level's tabulated quadrupole moment Q of −132 mb (Stone, IAEA, INDC(NDS)-0833, 2021).", "The hyperfine field rests on the calculated magnetic order, leaves out its orbital and dipolar parts, and isn't given as a value. At Sb in Pd₂MnSb it was 15% too large (Phys. Rev. C 13, OSTI 7362589).", "The isomer shift is against CaSnO₃ or SnO₂, from the density at the nucleus by a straight line that is fitted to the measured shifts of 27 sites. How well it ranks similar crystals hasn't been tested.", "Spin–orbit coupling is left out, which can move the gradients at and beside Sn. In our tests it moved some heavy elements' by next to nothing, and Bi's in Bi₂Se₃ by over half.", "The gradients are those of the magnetic state, whose order, uneven filling of the orbitals or slight distortion can give a site a gradient or an asymmetry that the structure's symmetry forbids.", "The remaining notes are on the crystal's structure and ground state.", "r²SCAN puts grey tin, the reference for Sn, about 0.1 eV per atom too far below white tin, the metal (against the real difference in Mehl et al., arXiv:2010.07168). So a metal's formation energy can be about 0.1 eV too high for each Sn atom, as our fit to measured intermetallics also finds, with a wide scatter. That changes its energy above the hull only where elemental Sn is a competing phase."], "caution": "The crystal's structure or ground state is in some doubt; see the notes after the results.", "structure": {"cell": {"a": 3.005, "c": 12.846}, "sites": [["V", "2g", 0, 0, 0.3249], ["V", "2h", "1/3", "2/3", 0.1604], ["Ga", "1a", 0, 0, 0], ["Sn", "1d", "1/3", "2/3", 0.5], ["C", "2i", "2/3", "1/3", 0.2428]], "relaxed_in": "r²SCAN", "starting_structure": "a calculated one, made by putting other elements into a structure from the Materials Project or the Crystallography Open Database and relaxing it with the learned potential PET-OMat"}, "values": {"sites": {"Sn": {"isomer_shift_mm_per_s": 1.89, "quadrupole_splitting_mm_per_s": 2.16, "Vzz_1e21_V_per_m2": -26.1, "asymmetry": 0.0, "Vzz_axis": "along c", "contact_hyperfine_field_T": null}}}, "ground_state": {"method": "r²SCAN", "program": "dft", "energy_above_hull_meV_per_atom": 46, "magnetic_order": "antiferromagnetic", "kind_of_order_is_decided_in_this_method": false}, "notes_on_the_results": {"notes": ["At Sn the calculation gives a contact hyperfine field of size 6.1 T.", "By Löwdin's projections, Sn's valence shell holds 1.38 s and 2.91 p electrons, of which the p orbital along the axis of Vzz holds 1.22 electrons, and the two across it 0.84 each on average. These counts move charge from anions to cations, so they compare only between sites with like neighbours, and to about 0.03 electron. In our tests such counts followed large changes of a gradient, but not always those of about 10%. In a few test crystals an s electron was worth about +3.6 mm/s of shift, and a p electron −0.4.", "The remaining notes are on the crystal's structure and ground state.", "The magnetic order is undecided, since the lowest states are too close to rank with confidence. DFT often gives a metal weak moments that the real one lacks, so this one's may not be real."]}, "run_times": {"this_property": ["r²SCAN single point with electric field gradients, 2 runs (16 atoms, spin-polarised): 56 s (462 k-points) and 1.9 min (952 k-points) on 16 vCPUs (AMD EPYC).", "r²SCAN single point (16 atoms, 512 k-points, spin-polarised): 1.8 min on 16 vCPUs (AMD EPYC).", "Together these used 74 vCPU-minutes."]}}